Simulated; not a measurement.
{"formula": "Ti2Ni4Cu3", "space_group": "P-3m1", "property": "relaxed structure and formation energy", "method": {"name": "r²SCAN", "program": "dft", "known_error": "On alloys and other crystals with few anions or none in our tests, it missed measured formation enthalpies by 0.05 eV per atom and volumes by 1.5% on average. Its competing phases and elements may have used any of our builds. Put on one zero, their energies agreed within 0.13 meV per atom in nine of ten, but about one magnetic run in fifty ended in another state."}, "notes": ["A learned potential took the relaxation's first steps, and DFT finished it. No distortion of lower symmetry was looked for, except any that an order of spins or orbitals brings, so the crystal may be unstable against one.", "The hull is built from a list of measured and predicted phases of these elements, in the same method. Most of those were relaxed by a learned potential and then loosely by DFT, which in a few left the potential's cell as it was.", "In our tests the cohesive energies of 22 transition metals missed by 0.4 eV per atom on average, and a compound carries its elements' errors in proportion.", "The states at the Fermi level are averaged over about 0.1 eV.", "A label such as Ni1 counts that element's sites, in the structure's order.", "The formation energy is relative to ω-Ti (lower in r²SCAN than its usual form), ferromagnetic fcc Ni and fcc Cu.", "Our list of phases has no other structure of this formula, so none was compared."], "values": {"formation_energy_eV_per_atom": -0.229, "energy_above_hull_meV_per_atom": 81, "cohesive_energy_eV_per_atom": 4.64, "band_gap_eV": 0.0, "states_at_fermi_level_per_eV_per_atom": 0.46, "unenhanced_sommerfeld_coefficient_mJ_per_K2_per_mol_of_atoms": 1.08, "density_g_per_cm3": 8.14, "volume_Å3_per_atom": 11.81, "magnetic_order": "none", "dimensions_of_bonding": 3, "is_polar": false, "nearest_neighbours_Å": {"Ni–Cu": 2.47, "Ti–Ni": 2.48}, "neighbours": {"Ti": "7 Ni (6 at 2.48 and 1 at 2.49 Å) and 7 Cu (1 at 2.55 and 6 at 2.86 Å)", "Ni1": "7 Cu (3 at 2.47, 1 at 2.50 and 3 at 2.89 Å), 3 Ti at 2.48 Å and 4 Ni (1 at 2.52 and 3 at 2.87 Å)", "Ni2": "4 Cu (3 at 2.47 and 1 at 2.49 Å), 4 Ti (3 at 2.48 and 1 at 2.49 Å) and 6 Ni (3 at 2.86 and 3 at 2.87 Å)", "Cu1": "8 Ni (6 at 2.47 and 2 at 2.50 Å) and 6 Ti at 2.86 Å", "Cu2": "7 Ni (3 at 2.47, 1 at 2.49 and 3 at 2.89 Å), 3 Cu at 2.50 Å and 4 Ti (1 at 2.55 and 3 at 2.86 Å)"}, "lowest_mixture_of_other_formulas": [{"formula": "TiNi3", "space_group": "P6_3/mmc", "share_of_atoms": 0.444, "formation_energy_eV_per_atom": -0.465, "structure_is_from": "the Materials Project"}, {"formula": "TiNiCu", "space_group": "I4mm", "share_of_atoms": 0.333, "formation_energy_eV_per_atom": -0.309, "structure_is_from": "the Materials Project"}, {"formula": "Cu", "share_of_atoms": 0.222}], "energy_above_that_mixture_meV_per_atom": 81}, "structure": {"cell": {"a": 4.039, "c": 7.524}, "sites": [["Ti", "2d", "1/3", "2/3", 0.2202], ["Ni", "2c", 0, 0, 0.3326], ["Ni", "2d", "1/3", "2/3", 0.89], ["Cu", "1a", 0, 0, 0], ["Cu", "2d", "1/3", "2/3", 0.5592]], "relaxed_in": "r²SCAN", "before_relaxation": {"source": "a calculated one from the Alexandria database", "space_group": "P-3m1", "cell": {"a": 4.08, "c": 7.631}, "sites": [["Ti", "2d", "1/3", "2/3", 0.2193], ["Ni", "2c", 0, 0, 0.3319], ["Ni", "2d", "1/3", "2/3", 0.8896], ["Cu", "1a", 0, 0, 0], ["Cu", "2d", "1/3", "2/3", 0.5596]]}}, "notes_on_the_results": {"notes": ["No lower state came from starting with parallel or opposed spins."]}, "run_times": {"relaxation_and_ground_state": ["The learned potential PET-OMat, first guess at the structure, which DFT may not use (9 atoms): 10 s on 4 vCPUs (AMD EPYC).", "r²SCAN single point, 10 runs (9 atoms): from 9 s (375 k-points, light settings) to 37 s (375 k-points, spin-polarised, light settings) on 4 vCPUs, summing to 3.4 min.", "r²SCAN single point, 2 runs (18 atoms, 225 k-points, spin-polarised, light settings): 10 to 11 s each on 16 vCPUs (AMD EPYC).", "r²SCAN relaxation, 2 runs (9 atoms): 6 s (1,029 k-points, 4 steps) and 13 s (405 k-points, 6 steps) on 16 vCPUs.", "r²SCAN single point with band energies (9 atoms, 450 k-points, bands at 257 k-points): 6 s on 16 vCPUs (AMD EPYC).", "Together these used 27 vCPU-minutes."]}}